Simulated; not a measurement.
{"formula": "Na2TlAlO4", "space_group": "I-4", "property": "refractive index and optical absorption", "method": {"name": "r²SCAN by independent particles, moved to HSE06's gap, without excitons, local fields, phonons or spin–orbit coupling", "program": "dft", "known_error": "In our tests on 54 crystals with direct gaps over 1.2 eV, it missed the refractive index measured below the gap by 3% on average, while Abbe numbers were about a quarter too high, and absorption near the edge was often only half the measured."}, "notes": ["The onsets share the error of HSE06's gap. In our tests on 150 semiconductors to which it gave 1 to 4 eV, HSE06 missed the measured gap by 0.3 eV on average, and was up to about 1 eV too narrow in ionic ones.", "The remaining notes are on the crystal's structure and ground state.", "The gap in r²SCAN is typically 20 to 30% too narrow, by our tests."], "values": {"refractive_index_at_long_wavelengths": 1.81, "electronic_permittivity": 3.28, "refractive_index_at_589_nm": 1.88, "refractive_index_at_589_nm_by_polarisation": {"across c": 1.87, "along c": 1.89}, "birefringence_at_long_wavelengths": 0.012, "birefringence_at_589_nm": 0.017, "abbe_number": 14, "onset_of_direct_absorption_at_1_per_μm_eV": 3.4, "onset_above_band_gap_eV": 0.35, "onset_of_direct_absorption_at_10_per_μm_eV": 3.73, "direct_absorption_at_589_nm_per_μm": 0, "efficiency_of_an_ideal_solar_cell_0.5_μm_thick_by_direct_absorption_percent": 1.5}, "structure": {"cell": {"a": 5.2, "c": 8.458}, "sites": [["Na", "2a", 0, 0, 0], ["Na", "2c", 0, 0.5, 0.25], ["Tl", "2b", 0, 0, 0.5], ["Al", "2d", 0, 0.5, 0.75], ["O", "8g", 0.1949, 0.285, 0.6397]], "relaxed_in": "r²SCAN", "starting_structure": "a calculated one from the Alexandria database"}, "ground_state": {"method": "r²SCAN", "program": "dft", "energy_above_hull_meV_per_atom": 89, "magnetic_order": "none"}, "notes_on_the_results": {"notes": ["Every transition is moved up by 1.04 eV, which makes the least direct gap 3.40 eV, as in HSE06. The band gap in HSE06 is 3.05 eV, and without phonons nothing is absorbed between the two.", "The transition across r²SCAN's least direct gap, at Γ, is allowed: its Kane energy 2|p|²/m is 4.00 eV, as a mean over polarisations (3.7 across c and 4.5 along c). That is summed over the 3 transitions within about 0.03 eV of the lowest.", "Up to 10 eV, the mean ε₂, smoothed by 0.1 eV, has peaks of 4.8 at 4.9 eV, 0.62 at 7.2 eV and 2.9 at 8.6 eV.", "Sunlight (AM1.5G) offers 1.6 mA/cm² above the band gap of 3.05 eV, of which a film 500 nm thick on a mirror, with no reflection at its front, absorbs 0.6 by direct transitions. With only the radiative loss of a perfect absorber with that gap, a film's efficiency would be 1.5%. With so indirect a gap a real film also absorbs with a phonon's help, as silicon does, and could be far more efficient."]}, "run_times": {"this_property": ["HSE06 single point with band energies (8 atoms, 75 k-points, bands at 4 k-points): 14 s on 16 vCPUs (Intel Xeon).", "r²SCAN single point with independent-particle optics (8 atoms, 144 k-points, 36-point k-mesh for the optics, 54 bands, k·p interpolation between the k-points): 16 s on 4 vCPUs (Intel Xeon).", "r²SCAN single point with independent-particle optics (8 atoms, 144 k-points, 1 k-point for the optics, 13 empty bands): 13 s on 4 vCPUs (Intel Xeon).", "Together these used 5.7 vCPU-minutes."]}}